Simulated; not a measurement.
{"formula": "Rb3Ce3ZrSe8", "space_group": "R-3m", "property": "magnetic ordering temperature, exchange couplings and magnons", "method": {"name": "r²SCAN linear response, with a classical Monte Carlo", "program": "The DFT code and UppASD 6.0.2", "known_error": "Our tests had too few crystals with such spins to give its error."}, "notes": ["These values belong to the calculated collinear order, which may well not be the real one, and another order would have others.", "The spins are turned slightly, with all the electrons free to relax, and the energy is mapped on E = −Σ J e·e over pairs of unit vectors, so a positive J favours parallel spins.", "The response is on a k-mesh of 64 points, with 162 empty bands and a smearing of 0.05 eV.", "The Curie–Weiss temperature is much rougher than an ordering temperature, and can have the wrong sign where couplings compete.", "With the same couplings, quantum spins S would have mean-field and Curie–Weiss temperatures (S + 1)/S times as large as these classical ones.", "The remaining notes are on the crystal's structure and ground state.", "r²SCAN leaves the 4f electron of trivalent Ce at the Fermi level, which can make an insulator a metal. A partly filled 4f shell has several states in r²SCAN, and a calculation can end in one that is up to 0.1 eV per atom above the lowest.", "Beside the open 4f shell of trivalent Ce, Eu or Yb, the gap in r²SCAN+rVV10 usually opens at the 4f levels, and was 4 to 8 times too narrow in our tests on five oxides.", "r²SCAN+rVV10 can choose the wrong magnetic order, or give one to a crystal that really has none."], "caution": "Some of these results are doubtful; see the notes after them.", "structure": {"cell": {"a": 8.526, "c": 24.064}, "sites": [["Rb", "9d", 0.5, 0, 0.5], ["Ce", "9e", 0.5, 0, 0], ["Zr", "3a", 0, 0, 0], ["Se", "6c", 0, 0, 0.2652], ["Se", "18h", 0.1538, 0.8462, 0.0636]], "relaxed_in": "r²SCAN+rVV10", "starting_structure": "a calculated one from the Alexandria database"}, "values": {"curie_temperature_K": null}, "ground_state": {"method": "r²SCAN+rVV10", "program": "dft", "energy_above_hull_meV_per_atom": 19, "magnetic_order": "ferromagnetic", "kind_of_order_is_decided_in_this_method": false}, "notes_on_the_results": {"notes": ["Because of the f moments of Ce, none of the figures below is given as a value.", "In this calculation it is an insulator. Its spins are Ce 1.00 μB, with what they induce around them. Spin–orbit coupling is left out, and the functional describes the f moments of Ce badly, so what follows may be far from the truth.", "The chief couplings in meV, each with the first atom's number of such neighbours: Ce–Ce −0.09 (4 at 4.26 Å), +0.05 (4 at 7.38 Å), −0.06 (2 at 8.53 Å), −0.02 (4 at 8.53 Å).", "All of one atom's couplings add up to: Ce −0.30 meV. The model fades them out between 7 and 14 Å, and each sum is of the faded ones, though the chief couplings are given whole.", "Cooled in UppASD, the model ends in a spiral or canted state, 0.38 meV per spin below this order. In that state the Ce–Ce pairs at 4.26 Å that are parallel in this order have a mean cosine of −0.50, and the Ce–Ce pairs at 8.53 Å that are parallel in this order have a mean cosine of −0.50.", "In a classical Monte Carlo (UppASD) the cooled state orders at 0.70 K, against 1.8 K in mean field. That state isn't the collinear order that was calculated. Couplings from small turns may not hold so far from the calculated order, so they suggest only that turning some spins would lower it. In one direction its order has next to no stiffness, since its layers or chains are hardly coupled or since couplings cancel, and a lone layer or chain of such spins never quite orders. So the Monte Carlo's figure is only an estimate: the temperature at which the order spreads across the finite sample that was simulated, or across one of its layers. Whether and where the real crystal orders would depend on its anisotropy and on quantum fluctuations, which are left out. The Curie–Weiss temperature is −1.2 K for these classical spins.", "In our tests this response put near neighbours' couplings up to about 4 meV too far in favour of the order that it started from. With couplings as weak as these, that can decide whether the order is stable, and raise its temperature and its magnons' energies and speeds.", "The remaining notes are on the crystal's structure and ground state.", "The magnetic order is undecided, since the states that were compared may fill their orbitals differently."]}, "run_times": {"this_property": ["r²SCAN single point (15 atoms, 50 k-points, spin-polarised, light settings): 14 min on 4 vCPUs (Intel Xeon).", "r²SCAN single point with exchange couplings (15 atoms, 4×4×4 k-mesh, spin-polarised): 8.3 min on 32 vCPUs (Intel Xeon).", "UppASD, classical Heisenberg Monte Carlo temperature scan with the model's ground state (3 spins and 99 couplings per cell, supercells of some thousands of spins): 90 s on 16 vCPUs (Intel Xeon).", "Together these used 5.7 vCPU-hours."]}}